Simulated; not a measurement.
{"formula": "HgP2", "space_group": "P6_3/mmc", "property": "band gap under pressure", "method": {"name": "r²SCAN+rVV10, from cells of slightly less and more volume with the shape and atoms relaxed, at 0 K", "program": "dft", "known_error": "In our tests of r²SCAN on nine mostly stiff crystals without moments, the gap's dE/d ln V was on average 1.0 eV from the measured one and its dE/dP 7 meV per GPa, though a soft crystal's error per GPa can be many times that."}, "notes": ["Its molecules, chains or layers are only weakly bound to one another, so the modulus, and any slope per GPa, is rough.", "The slopes leave out spin–orbit coupling, which can change them."], "caution": "Some of these results are doubtful; see the notes after them.", "values": {"gap_slope_with_pressure_meV_per_GPa": 5.8, "gap_slope_with_log_volume_eV": -0.16, "least_direct_gap_slope_with_log_volume_eV": 2.16, "hydrostatic_bulk_modulus_GPa": 27.1}, "structure": {"cell": {"a": 3.264, "c": 14.633}, "sites": [["Hg", "2b", 0, 0, 0.25], ["P", "4f", "1/3", "2/3", 0.042]], "relaxed_in": "r²SCAN+rVV10", "starting_structure": "a calculated one from the Alexandria database"}, "ground_state": {"method": "r²SCAN+rVV10", "program": "dft", "energy_above_hull_meV_per_atom": 38, "band_gap_eV": 0.38, "band_gap_with_spin_orbit_eV": 0.35, "magnetic_order": "none"}, "notes_on_the_results": {"notes": ["With 1% less and more volume (steps of 0.01 in ln V), and the shape and atoms relaxed, the pressure changes by +0.28 and −0.26 GPa, which is a bulk modulus of 27.1 GPa. Each 1% of volume changes a by 0.14% and c by 0.73%.", "The r²SCAN+rVV10 gap changes by +2 meV when squeezed and by −2 meV when stretched, so dE/d ln V is −0.16 eV and dE/dP is 5.8 meV per GPa.", "The least direct gap changes by −22 meV when squeezed and by +21 meV when stretched, so its dE/d ln V is 2.16 eV and its dE/dP is −79.9 meV per GPa.", "A slope of under 1 eV in the volume is within the method's error, so even its sign is unsure.", "The remaining notes are on the crystal's structure and ground state.", "Another structure of this formula, one built by analogy with a form of CdP₂, in space group Pna2_1, lies 34 meV per atom below the crystal.", "In r²SCAN+rVV10, a gap as narrow as this crystal's is often half the real one, or less."]}, "run_times": {"this_property": ["r²SCAN+rVV10 relaxation in a fixed cell, 5 runs (6 atoms, 432 k-points): from 7 s (1 step) to 12 s (3 steps) on 4 vCPUs (AMD EPYC), summing to 44 s.", "r²SCAN+rVV10 single point with band energies, 3 runs (6 atoms, 300 k-points, bands at 33 k-points): 7 to 11 s each on 4 vCPUs (AMD EPYC), summing to 26 s.", "Together these used 4.7 vCPU-minutes."]}}